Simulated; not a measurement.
{"formula": "La3Pd2Au4", "space_group": "C2/m", "property": "orbital make-up of the electronic states", "method": {"name": "r²SCAN, with Löwdin's projections of the states", "program": "our DFT code", "known_error": "In our tests on 61 crystals, our DFT code and VASP agreed within 0.05 eV on a centre and 1 point on a share nine times in ten, but another choice of orbitals often changes a share by 10 to 60% of itself, and typically moves a centre by 0.1 eV, or by 0.3 for an early metal's d and 0.7 for a metal's p."}, "notes": ["Our DFT code projects the states on free atoms' orbitals, made orthogonal by Löwdin's method, and our own script averages over energy, so counts and shares are approximate.", "A shell's centre is the mean energy of the middle 80% of its filled states, over all its element's atoms, and its marks are the means around their 10% and 90% points. Its count includes its share of the bonds, so a formally empty shell has one too.", "Energies are from the Fermi level, and states are counted down to −12 eV, or −17 for La 5d. A shell may have gaps between its marks, so its centre is a mean and needn't be a level. Weight in a distant band can pull a mark far out, and the centre too.", "Densities of states are of both spins, and are converged to about 5%, except beside narrow peaks and in dips. Those at the Fermi level are averaged over about 0.1 eV, so beside a steep edge they take in its tail.", "The rest of the states lies in shells that aren't named, such as most elements' outer s, or in no orbital, as between the atoms. Most metals' empty p shells aren't projected on, so their neighbours' counts and shares take in part of that weight.", "The d shell of La is wide enough to take in part of the neighbours' states, so its weight in the filled states and at the Fermi level can be too high.", "The f shell of La is empty in the free atom, so its count is mixed in from other states, and its weight in the filled states and at the Fermi level depends much on the projection.", "These states are calculated without spin–orbit coupling, which would split Au 5d."], "structure": {"cell": {"a": 11.596, "b": 4.376, "c": 9.379, "beta": 115.75}, "sites": [["La", "2a", 0, 0, 0], ["La", "4i", 0.3226, 0, 0.3496], ["Pd", "4i", 0.3888, 0, 0.7327], ["Au", "4i", 0.0337, 0, 0.374], ["Au", "4i", 0.2745, 0, 0.9288]], "relaxed_in": "r²SCAN", "starting_structure": "a calculated one from the Alexandria database"}, "values": {"filled_shells": {"La 5d": {"electrons_per_atom": 2.1, "centre_eV": -2.75, "lower_mark_eV": -5.6, "upper_mark_eV": -0.3}, "La 4f": {"electrons_per_atom": 0.2, "centre_eV": -2.47, "lower_mark_eV": -5.2, "upper_mark_eV": -0.2}, "Pd 4d": {"electrons_per_atom": 9.3, "centre_eV": -2.89, "lower_mark_eV": -4.9, "upper_mark_eV": -2.0}, "Au 5d": {"electrons_per_atom": 9.6, "centre_eV": -4.77, "lower_mark_eV": -5.8, "upper_mark_eV": -3.1}}, "states_at_the_fermi_level_per_eV_per_atom": 0.63, "mean_states_per_eV_per_atom_in_ranges_from_the_fermi_level": {"−1.5 to 0 eV": 0.38, "−0.3 to 0 eV": 0.51, "0 to 0.3 eV": 0.64, "0 to 1.5 eV": 0.85}, "shares_at_the_fermi_level_percent": {"La 5d": 55, "La 4f": 6, "Pd 4d": 5, "Au 5d": 4, "the rest": 30}, "states_at_the_fermi_level_per_eV_per_atom_of_its_element": {"La 5d": 1.03, "La 4f": 0.11, "Pd 4d": 0.15, "Au 5d": 0.057}}, "ground_state": {"method": "r²SCAN", "program": "our DFT code", "energy_above_hull_meV_per_atom": 24, "magnetic_order": "none"}, "notes_on_the_results": {"notes": ["Within 1.5 eV of the Fermi level the density of states, per eV and atom and averaged over about 0.1 eV, is highest (1.54) at +1.40 eV. Within 1.5 eV of the Fermi level it is lowest (0.32) at −0.85 eV."]}, "run_times": {"this_property": ["Our DFT code, r²SCAN single point with density of states (9 atoms, 9×9×9 k-mesh, 17×17×17 k-mesh for the density of states): 1.9 min on 16 vCPUs (AMD EPYC)."]}}